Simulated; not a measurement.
{"formula": "Y4ScAl2", "space_group": "R-3m", "property": "orbital make-up of the electronic states", "method": {"name": "r²SCAN, with Löwdin's projections of the states", "program": "our DFT code", "known_error": "In our tests on 61 crystals, our DFT code and VASP agreed within 0.05 eV on a centre and 1 point on a share nine times in ten, but another choice of orbitals often changes a share by 10 to 60% of itself, and typically moves a centre by 0.1 eV, or by 0.3 for an early metal's d and 0.7 for a metal's p."}, "notes": ["Our DFT code projects the states on free atoms' orbitals, made orthogonal by Löwdin's method, and our own script averages over energy, so counts and shares are approximate.", "A shell's centre is the mean energy of the middle 80% of its filled states, over all its element's atoms, and its marks are the means around their 10% and 90% points. Its count includes its share of the bonds, so a formally empty shell has one too.", "Energies are from the Fermi level, and states are counted down to −17 eV. A shell may have gaps between its marks, so its centre is a mean and needn't be a level. Weight in a distant band can pull a mark far out, and the centre too.", "Densities of states are of both spins, and are converged to about 5%, except beside narrow peaks and in dips. Those at the Fermi level are averaged over about 0.1 eV, so beside a steep edge they take in its tail.", "The rest of the states lies in shells that aren't named, such as most elements' outer s, or in no orbital, as between the atoms. Most metals' empty p shells aren't projected on, so their neighbours' counts and shares take in part of that weight.", "The d shells of Y and Sc are wide enough to take in part of the neighbours' states, so their weight in the filled states and at the Fermi level can be too high."], "caution": "The crystal's structure or ground state is in some doubt; see the notes after the results.", "values": {"filled_shells": {"Y 4d": {"electrons_per_atom": 2.1, "centre_eV": -1.28, "lower_mark_eV": -3.7, "upper_mark_eV": -0.2}, "Sc 3d": {"electrons_per_atom": 1.7, "centre_eV": -1.02, "lower_mark_eV": -3.1, "upper_mark_eV": -0.1}, "Al 3p": {"electrons_per_atom": 2.6, "centre_eV": -1.7, "lower_mark_eV": -3.0, "upper_mark_eV": -0.7}}, "states_at_the_fermi_level_per_eV_per_atom": 1.01, "mean_states_per_eV_per_atom_in_ranges_from_the_fermi_level": {"−1.5 to 0 eV": 0.96, "−0.3 to 0 eV": 0.88, "0 to 0.3 eV": 0.91, "0 to 1.5 eV": 0.98}, "shares_at_the_fermi_level_percent": {"Y 4d": 66, "Sc 3d": 20, "Al 3p": 6, "the rest": 7}, "states_at_the_fermi_level_per_eV_per_atom_of_its_element": {"Y 4d": 1.17, "Sc 3d": 1.43, "Al 3p": 0.23}}, "structure": {"cell": {"a": 5.182, "c": 24.214}, "sites": [["Y", "6c", 0, 0, 0.1344], ["Y", "6c", 0, 0, 0.396], ["Sc", "3a", 0, 0, 0], ["Al", "6c", 0, 0, 0.2649]], "relaxed_in": "r²SCAN", "starting_structure": "a calculated one from the Alexandria database"}, "ground_state": {"method": "r²SCAN", "program": "our DFT code", "energy_above_hull_meV_per_atom": 85, "magnetic_order": "ferromagnetic"}, "notes_on_the_results": {"notes": ["Within 1.5 eV of the Fermi level the density of states, per eV and atom and averaged over about 0.1 eV, is highest (1.36) at +0.70 eV. It stays above half of that from −0.28 to +1.43 eV. Within 1.5 eV of the Fermi level it is lowest (0.63) at −0.35 eV.", "The remaining notes are on the crystal's structure and ground state.", "DFT often gives a metal weak moments that the real one lacks, so this one's may not be real."]}, "run_times": {"this_property": ["Our DFT code, r²SCAN single point with density of states (7 atoms, 8×8×8 k-mesh, 15×15×15 k-mesh for the density of states, spin-polarised): 49 s on 16 vCPUs (Intel Xeon)."]}}